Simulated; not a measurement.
{"material": "amorphous Ta₀.₈Mg₀.₂O₂.₂ on GaN", "family": "amorphous insulators on GaN and silicon carbide", "design": {"channel": "GaN", "host": "Ta", "guest": "Mg", "share": 0.2, "nitrogen": 0}, "what": "one cell of amorphous Ta₀.₈Mg₀.₂O₂.₂", "formula": "Mg6Ta24O66", "method": "Quenched from the melt with the learned potential PET-MAD, which also gave the vibrations, and relaxed with its cell in r²SCAN (our DFT code). The gap with vibrations is from one snapshot, so its difference from the gap at rest is noisy. A gap is at Γ. It passes over one filled level for every 20 anions, and up to as many empty ones that are spread over fewer than ten atoms. The optical permittivity is from r²SCAN in VASP.", "check_against_measurements": {"summary": "Barriers for holes were compared with 18 photoemission values from three groups, mostly of simple oxides on GaN. A change of insulator within one group's values was 0.63 eV off, against 1.03 eV for predicting no change, but among the metal oxides alone it was hardly better than predicting no change. Barriers for electrons failed the same check (1.6 eV off, no better than no change), and oxynitrides, the interface's own dipole and the other properties are unchecked.", "properties": {"barrier for holes": {"bar": "missed, with an error in a change of 0.63 eV, where 0.5 was allowed and predicting no change gives 1.03", "least_change_taken_as_resolved": "0.65 eV"}}, "failed": {"barrier for electrons": "an error in a change of 1.63 eV, against a bar of 0.50 and 1.60 for predicting no change"}}, "known_limit": "Against 12 measured cases on GaN and SiC, ten of this method's conduction edges were within about 0.8 eV, as often high as low. MgO's was about 3 eV too low, and that of an oxide of Al and Ti 1.5 eV too high. So a change in the barrier for electrons between insulators was no better than predicting none.", "caveats": ["By our own rule, a cell is partly crystallised if its cations' strongest Bragg peak is over half a perfect crystal's. Glassy ones have 0.15 to 0.4 of it, and some lie between.", "The hybrid's gaps of these glasses can miss those of real films by about 2 eV either way. Silica's is 9.9 eV against a measured 8.9 (Afanas'ev and Stesmans, 2000), and MgO's barriers on GaN are 2.3 eV for holes and 0.1 for electrons, against a measured 1.2 and 2.8 (Supardan and colleagues, 2019)."], "quench_ps": 13.8, "partly_crystallised": false, "density_g_cm3": 6.024, "optical_permittivity_zz": 3.509, "gap_ev": {"r2scan": 4.191, "hse06": 5.293, "dielectric_dependent_pbe0": 6.399, "dielectric_dependent_pbe0_with_vibrations": 6.235}, "cations": {"Mg": {"anions_around": 4.333, "median_bond_angstrom": 2.002}, "Ta": {"anions_around": 5.583, "median_bond_angstrom": 1.968}}, "largest_force_left_ev_angstrom": 0.033, "structure_from_learned_potential": {"lattice_angstrom": [[11.495, 0.0, 0.0], [0.0, 11.495, 0.0], [0.0, 0.0, 11.495]], "sites_fractional": [["Ta", 0.8405, 0.3327, 0.1584], ["Ta", 0.9788, 0.8814, 0.4766], ["O", 0.5022, 0.7752, 0.5813], ["Mg", 0.8245, 0.3456, 0.4753], ["O", 0.8783, 0.9994, 0.63], ["O", 0.529, 0.2751, 0.688], ["O", 0.7579, 0.1405, 0.7664], ["Ta", 0.3077, 0.4701, 0.5], ["O", 0.4567, 0.4569, 0.6], ["O", 0.1676, 0.5285, 0.8974], ["O", 0.2956, 0.7775, 0.2525], ["O", 0.2521, 0.7238, 0.6874], ["Ta", 0.6733, 0.2038, 0.9073], ["O", 0.8626, 0.6661, 0.2378], ["O", 0.3345, 0.6193, 0.0559], ["O", 0.417, 0.5577, 0.865], ["O", 0.688, 0.2572, 0.5248], ["O", 0.0114, 0.5457, 0.6805], ["O", 0.078, 0.8396, 0.3544], ["O", 0.5416, 0.1406, 0.9404], ["Mg", 0.5888, 0.7089, 0.7132], ["O", 0.153, 0.2109, 0.541], ["Ta", 0.0257, 0.121, 0.5881], ["O", 0.8179, 0.6136, 0.0025], ["Ta", 0.2158, 0.243, 0.3856], ["O", 0.73, 0.4586, 0.1618], ["Ta", 0.0385, 0.0795, 0.2681], ["O", 0.3871, 0.4895, 0.3113], ["O", 0.9352, 0.949, 0.2135], ["O", 0.8111, 0.8683, 0.4286], ["Mg", 0.7538, 0.1198, 0.5917], ["Ta", 0.3427, 0.7652, 0.5577], ["Ta", 0.5522, 0.8858, 0.2042], ["Ta", 0.8652, 0.6226, 0.6281], ["O", 0.3589, 0.3061, 0.4797], ["O", 0.6829, 0.8025, 0.1568], ["O", 0.6028, 0.0397, 0.1957], ["Ta", 0.8934, 0.0044, 0.0574], ["O", 0.0847, 0.2431, 0.2832], ["O", 0.9597, 0.7342, 0.5507], ["O", 0.7738, 0.0473, 0.9536], ["Ta", 0.5339, 0.301, 0.5233], ["Ta", 0.3458, 0.4548, 0.9889], ["Ta", 0.4659, 0.7002, 0.9688], ["O", 0.2144, 0.4106, 0.0783], ["O", 0.0509, 0.7223, 0.8155], ["O", 0.9655, 0.4243, 0.0969], ["Ta", 0.736, 0.639, 0.1501], ["O", 0.8402, 0.3094, 0.3123], ["O", 0.1277, 0.5902, 0.2135], ["O", 0.4954, 0.7782, 0.8346], ["O", 0.0849, 0.9546, 0.5745], ["O", 0.401, 0.9873, 0.2595], ["Ta", 0.5015, 0.4228, 0.767], ["Ta", 0.665, 0.8483, 0.4956], ["O", 0.9655, 0.0543, 0.4165], ["O", 0.9067, 0.2242, 0.5607], ["O", 0.5118, 0.1561, 0.4275], ["O", 0.7244, 0.7307, 0.605], ["O", 0.5637, 0.838, 0.3619], ["O", 0.3368, 0.217, 0.2679], ["Mg", 0.2958, 0.6139, 0.2331], ["O", 0.8275, 0.6281, 0.7935], ["Ta", 0.9139, 0.7291, 0.911], ["Ta", 0.0917, 0.5269, 0.0747], ["O", 0.5664, 0.2801, 0.2235], ["O", 0.6458, 0.9862, 0.563], ["O", 0.7501, 0.2531, 0.0461], ["O", 0.6089, 0.5477, 0.7499], ["O", 0.2326, 0.497, 0.6405], ["O", 0.6355, 0.3682, 0.8699], ["O", 0.9959, 0.0145, 0.9372], ["O", 0.4627, 0.8273, 0.0792], ["O", 0.1521, 0.9842, 0.1838], ["O", 0.1876, 0.0736, 0.3732], ["Ta", 0.5349, 0.4515, 0.2524], ["Mg", 0.991, 0.773, 0.1968], ["Mg", 0.7076, 0.534, 0.8909], ["O", 0.3183, 0.6379, 0.4623], ["O", 0.8195, 0.5018, 0.5414], ["O", 0.0159, 0.1218, 0.7522], ["O", 0.934, 0.1527, 0.1434], ["O", 0.8839, 0.8354, 0.0398], ["O", 0.0322, 0.6772, 0.0302], ["O", 0.58, 0.4154, 0.4084], ["Ta", 0.1457, 0.6006, 0.7515], ["Ta", 0.8834, 0.0256, 0.7967], ["O", 0.8608, 0.8619, 0.8179], ["Ta", 0.4869, 0.1491, 0.2708], ["O", 0.3818, 0.3505, 0.8648], ["Ta", 0.253, 0.9189, 0.3025], ["O", 0.2968, 0.8894, 0.4704], ["O", 0.1823, 0.4114, 0.4137], ["O", 0.604, 0.6282, 0.0033], ["O", 0.4657, 0.4287, 0.0921], ["O", 0.5929, 0.605, 0.2425]]}, "structure_after_r2scan": {"lattice_angstrom": [[11.599, -0.007, 0.012], [-0.007, 11.359, -0.108], [0.012, -0.108, 11.6]], "sites_fractional": [["Ta", 0.8433, 0.3278, 0.1573], ["Ta", 0.9709, 0.8954, 0.4974], ["O", 0.5029, 0.7906, 0.5906], ["Mg", 0.8291, 0.3496, 0.4745], ["O", 0.881, 0.0032, 0.6361], ["O", 0.5549, 0.2729, 0.6733], ["O", 0.7653, 0.1442, 0.7761], ["Ta", 0.3205, 0.4736, 0.4972], ["O", 0.4658, 0.4531, 0.5989], ["O", 0.1735, 0.5191, 0.8768], ["O", 0.2531, 0.7688, 0.2476], ["O", 0.2529, 0.7299, 0.6812], ["Ta", 0.6767, 0.2019, 0.9145], ["O", 0.8528, 0.6696, 0.2445], ["O", 0.3296, 0.5992, 0.0446], ["O", 0.425, 0.5468, 0.8589], ["O", 0.6933, 0.2489, 0.4976], ["O", 0.0151, 0.5482, 0.6704], ["O", 0.0555, 0.8575, 0.3624], ["O", 0.5436, 0.1376, 0.9305], ["Mg", 0.587, 0.714, 0.7177], ["O", 0.1547, 0.2252, 0.5461], ["Ta", 0.0279, 0.1379, 0.5945], ["O", 0.8132, 0.633, 0.0049], ["Ta", 0.2153, 0.2476, 0.3888], ["O", 0.7326, 0.4582, 0.1577], ["Ta", 0.027, 0.089, 0.2822], ["O", 0.3839, 0.4904, 0.302], ["O", 0.9037, 0.9766, 0.2281], ["O", 0.8087, 0.8748, 0.4384], ["Mg", 0.7561, 0.1312, 0.6012], ["Ta", 0.3455, 0.7754, 0.5584], ["Ta", 0.5499, 0.8742, 0.2087], ["Ta", 0.8659, 0.6275, 0.6336], ["O", 0.3641, 0.3048, 0.4758], ["O", 0.6831, 0.804, 0.1524], ["O", 0.5855, 0.0317, 0.188], ["Ta", 0.8998, 0.0141, 0.061], ["O", 0.0804, 0.251, 0.2942], ["O", 0.9588, 0.7443, 0.5622], ["O", 0.779, 0.0448, 0.9595], ["Ta", 0.5411, 0.2946, 0.5106], ["Ta", 0.3526, 0.4347, 0.9754], ["Ta", 0.465, 0.6865, 0.9697], ["O", 0.2154, 0.373, 0.034], ["O", 0.0585, 0.7254, 0.8143], ["O", 0.9589, 0.408, 0.0711], ["Ta", 0.7333, 0.6342, 0.1512], ["O", 0.8493, 0.3195, 0.3112], ["O", 0.1373, 0.5385, 0.1924], ["O", 0.4968, 0.7759, 0.8459], ["O", 0.0875, 0.9705, 0.582], ["O", 0.3865, 0.9751, 0.2576], ["Ta", 0.5176, 0.4189, 0.759], ["Ta", 0.6636, 0.8558, 0.5061], ["O", 0.9585, 0.071, 0.433], ["O", 0.9043, 0.2397, 0.5786], ["O", 0.5058, 0.1448, 0.4229], ["O", 0.7252, 0.7388, 0.6145], ["O", 0.5683, 0.8424, 0.368], ["O", 0.327, 0.2114, 0.2672], ["Mg", 0.2879, 0.607, 0.2159], ["O", 0.841, 0.6261, 0.7986], ["Ta", 0.9283, 0.7297, 0.9177], ["Ta", 0.0961, 0.4962, 0.0505], ["O", 0.5553, 0.2732, 0.2273], ["O", 0.648, 0.9959, 0.5742], ["O", 0.7375, 0.2437, 0.0631], ["O", 0.6191, 0.5509, 0.7503], ["O", 0.2419, 0.5013, 0.6326], ["O", 0.6471, 0.366, 0.8688], ["O", 0.0006, 0.0318, 0.9408], ["O", 0.4539, 0.7987, 0.098], ["O", 0.1279, 0.9878, 0.189], ["O", 0.1775, 0.076, 0.3775], ["Ta", 0.5289, 0.4492, 0.2469], ["Mg", 0.9507, 0.8071, 0.2265], ["Mg", 0.7153, 0.5379, 0.8901], ["O", 0.3393, 0.6424, 0.4659], ["O", 0.8168, 0.5067, 0.5454], ["O", 0.018, 0.1326, 0.7564], ["O", 0.9403, 0.1655, 0.1422], ["O", 0.9234, 0.8421, 0.053], ["O", 0.0344, 0.6445, 0.0129], ["O", 0.5751, 0.4182, 0.4027], ["Ta", 0.1481, 0.6022, 0.7424], ["Ta", 0.8916, 0.0317, 0.8036], ["O", 0.8747, 0.867, 0.8299], ["Ta", 0.4753, 0.1406, 0.2679], ["O", 0.402, 0.3367, 0.8497], ["Ta", 0.2363, 0.9171, 0.2996], ["O", 0.2872, 0.8859, 0.4613], ["O", 0.1923, 0.4184, 0.4138], ["O", 0.6022, 0.6166, 0.0038], ["O", 0.4645, 0.4149, 0.0875], ["O", 0.5862, 0.6049, 0.2367]]}, "run_times": ["r²SCAN and HSE06 on the channel's crystal in our DFT code (4 atoms): 11 s on 16 vCPUs (Intel Xeon).", "melt, quench and vibrations of the glass with PET-MAD, 6 runs (96 atoms): 1,979 to 2,067 s each on 4 vCPUs (AMD EPYC).", "r²SCAN relaxation of the glass in our DFT code, 6 runs (96 atoms): 147 to 316 s each on 16 vCPUs (AMD EPYC).", "levels of the glass in our DFT code, once with HSE06 and twice with dielectric-dependent PBE0, 6 runs (96 atoms): 260 to 437 s each on 16 vCPUs (AMD EPYC, Intel Xeon).", "melt and quench of the insulator on the channel with PET-MAD, 10 runs (289 atoms): 551 to 1,463 s each on 16 vCPUs (AMD EPYC, Intel Xeon).", "r²SCAN relaxation of the stack in our DFT code, 10 runs (379 atoms): 407 to 1,831 s each on 16 vCPUs (Intel Xeon)."]}